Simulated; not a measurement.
{"formula": "Tl3Dy2AcTe6", "space_group": "C2/m", "property": "relaxed structure and formation energy", "method": {"name": "r²SCAN+rVV10", "program": "our DFT code", "known_error": "On compounds with a large volume per atom in our tests, it missed measured formation enthalpies by 0.06 eV per atom and volumes by 1.7% on average."}, "notes": ["A learned potential took the relaxation's first steps, and DFT finished it. No distortion of lower symmetry was looked for, except any that an order of spins or orbitals brings, so the crystal may be unstable against one.", "The values with spin–orbit coupling rest on a further run, with no atom moved. All the others leave it out. In our tests on six compounds, our DFT code and VASP differed by 0.01 eV per atom on average in the coupling's effect on the formation energy.", "The hull is built from a list of measured and predicted phases of these elements, in the same method. Most of those were relaxed by a learned potential and then loosely by DFT, which in a few left the potential's cell as it was.", "A label such as Tl1 counts that element's sites, in the structure's order.", "Our list of phases has no other structure of this formula, so none was compared.", "Dy is calculated as trivalent, with its 4f electrons held in the core, so their moment and levels are left out. Its PAW file is pslibrary's, regenerated with an added f projector that was set by agreement with VASP.", "Holding 4f in the core leaves false steps in formation energy from one lanthanide to the next. The energy above the hull mostly cancels these steps. A frozen 4f shell overstates the lanthanides' contraction. In our r²SCAN tests against measured cells, insulators' volumes were typically 2% too large with Pr or Nd and 1 to 2% too small with Dy to Tm, against 0.5% too large with Y, La or Lu.", "Actinium has no stable isotope, so this crystal is radioactive.", "Without spin–orbit coupling, a narrow gap in r²SCAN+rVV10 of a compound of Sb, Te, Hg or Tl can be too wide as well as too narrow.", "With spin–orbit coupling a gap in r²SCAN+rVV10 is usually too narrow, so it needn't be nearer the real one than the gap without.", "Its values with spin–orbit coupling are our DFT code's without it, plus the changes that VASP finds in r²SCAN, since our DFT code can't add it with our PAW files that hold 4f electrons in the core."], "values": {"formation_energy_eV_per_atom": -1.256, "energy_above_hull_meV_per_atom": 18, "band_gap_eV": 0.98, "gap_is_direct": false, "least_direct_gap_eV": 1.62, "density_g_per_cm3": 7.46, "volume_Å3_per_atom": 35.82, "magnetic_order_without_4f_moments": "none", "formation_energy_with_spin_orbit_eV_per_atom": -1.215, "band_gap_with_spin_orbit_eV": 0.87, "least_direct_gap_with_spin_orbit_eV": 1.4, "dimensions_of_bonding": 3, "is_polar": false, "nearest_neighbours_Å": {"Dy–Te": 3.09, "Ac–Te": 3.28, "Tl–Te": 3.36}, "neighbours": {"Tl1": "6 Te (2 at 3.36 and 4 at 3.50 Å) [TlTe₆ octahedron, angles 80 to 100°]", "Tl2": "6 Te (2 at 3.38, 2 at 3.48 and 2 at 3.51 Å) [TlTe₆ octahedron, angles 79 to 103°]", "Dy": "6 Te (2 at 3.09, 2 at 3.10 and 2 at 3.11 Å) [DyTe₆ octahedron, angles 85 to 94°]", "Ac": "6 Te (2 at 3.28 and 4 at 3.30 Å) [AcTe₆ octahedron, angles 86 to 94°]", "Te1": "2 Dy at 3.09 Å, 1 Ac at 3.28 Å and 3 Tl (1 at 3.36 and 2 at 3.48 Å)", "Te2": "2 Dy at 3.10 and 3.11 Å, 1 Ac at 3.30 Å and 3 Tl (1 at 3.38, 1 at 3.50 and 1 at 3.51 Å)"}, "lowest_mixture_of_other_formulas": [{"formula": "TlDyTe2", "space_group": "R-3m", "share_of_atoms": 0.633, "formation_energy_eV_per_atom": -1.236, "structure_is_from": "the Materials Project"}, {"formula": "TlAc5Te8", "space_group": "I-4", "share_of_atoms": 0.233, "formation_energy_eV_per_atom": -1.781, "structure_is_by_analogy": true}, {"formula": "Tl9DyTe6", "space_group": "I4/m", "share_of_atoms": 0.133, "formation_energy_eV_per_atom": -0.571, "structure_is_by_analogy": true}], "energy_above_that_mixture_meV_per_atom": 18}, "structure": {"cell": {"a": 7.856, "b": 13.578, "c": 8.473, "beta": 107.97}, "sites": [["Tl", "2a", 0, 0, 0], ["Tl", "4g", 0, 0.3398, 0], ["Dy", "4h", 0, 0.1675, 0.5], ["Ac", "2d", 0, 0.5, 0.5], ["Te", "4i", 0.2186, 0, 0.7163], ["Te", "8j", 0.251, 0.3234, 0.7225]], "relaxed_in": "r²SCAN+rVV10", "before_relaxation": {"source": "a calculated one from the Alexandria database", "space_group": "C2/m", "cell": {"a": 7.93, "b": 13.716, "c": 8.591, "beta": 107.93}, "sites": [["Tl", "2a", 0, 0, 0], ["Tl", "4g", 0, 0.3385, 0], ["Dy", "4h", 0, 0.1673, 0.5], ["Ac", "2d", 0, 0.5, 0.5], ["Te", "4i", 0.2191, 0, 0.7145], ["Te", "8j", 0.2496, 0.3239, 0.7193]]}}, "notes_on_the_results": {"notes": ["Through its 6 Te, each Tl shares edges with 6 Tl, 4 Dy and 2 Ac, and corners with 4 Dy and 2 Ac. Through its 6 Te, Dy shares edges with 6 Tl, 3 Dy and 3 Ac, and corners with 6 Tl. Through its 6 Te, Ac shares edges with 6 Tl and 6 Dy, and corners with 6 Tl.", "The formation energy is relative to hcp Tl, hcp Dy (taken without spin, though weak 5d moments would lower that metal by about 20 meV per atom in r²SCAN with 4f frozen), fcc Ac and trigonal Te.", "No moments survive from a start with parallel spins.", "The band gap is indirect, from the zone-boundary point k = (0, 0, 0.5) to the zone-boundary point k = (0.5, 0.5, −0.5). The least direct gap lies at a point near k = (0, 0.09, 0.5). Here k is in the reciprocal axes of the conventional cell.", "In VASP's r²SCAN, the gap with spin–orbit coupling is 0.92 eV, against 1.03 eV without it. Its band edges weren't searched for again with spin–orbit coupling, so its gap with that may be too wide."]}, "run_times": {"relaxation_and_ground_state": ["The learned potential PET-OMat, first guess at the structure, which DFT may not use (12 atoms): 8 s on 4 vCPUs (Intel Xeon).", "Our DFT code, r²SCAN+rVV10 single point (12 atoms, 3×3×3 k-mesh, spin-polarised): 1.8 min on 4 vCPUs (Intel Xeon).", "Our DFT code, r²SCAN+rVV10 relaxation, 2 runs (12 atoms): 19 s (100 k-points, 2 steps) and 49 s (3×3×3 k-mesh, 6 steps) on 16 vCPUs.", "Our DFT code, r²SCAN+rVV10 single point with band energies, 3 runs (12 atoms, 3×3×3 k-mesh): from 8 s (bands at 30 k-points) to 17 s (bands at 61 k-points) on 16 vCPUs, summing to 37 s.", "Our DFT code, r²SCAN+rVV10 single point with band energies, 2 runs (12 atoms, 3×3×3 k-mesh, bands at 15 k-points): 70 to 77 s each on 4 vCPUs (Intel Xeon)."]}}